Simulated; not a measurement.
{"formula": "YPS4", "space_group": "I4_1/acd", "property": "point defect", "of": {"defect": "S vacancy", "site": ["S", "32g", 0.0882, 0.1133, 0.0034]}, "method": {"name": "DD-RSH-CAM supercell at one k-point, with the atoms held where r²SCAN left them after a search in PBEsol, and corrected for its size", "program": "VASP 6.6.1, with our DFT code for the band gap and the permittivities, and pydefect 0.10.1 for the correction", "known_error": "Seven anion vacancies' levels were 0.2 eV from measured ones on average."}, "notes": ["The remaining notes are on the crystal's structure and ground state.", "The gap in r²SCAN is typically 20 to 30% too narrow, by our tests."], "caution": "Some of these results are doubtful; see the notes after them.", "values": {"host_band_gap_eV": 3.75, "stable_charges": [2, 1, 0], "further_charges_may_be_stable": true, "transition_levels": [{"charges": "+2/+1", "above_valence_band_eV": 1.04, "below_conduction_band_eV": 2.71}, {"charges": "+1/0", "above_valence_band_eV": 1.39, "below_conduction_band_eV": 2.36}]}, "structure": {"origin_choice": 2, "cell": {"a": 10.74, "c": 19.095}, "sites": [["Y", "8a", 0, 0.25, 0.375], ["Y", "8b", 0, 0.25, 0.125], ["P", "16e", 0.0377, 0, 0.25], ["S", "32g", 0.0661, 0.0043, 0.8391], ["S", "32g", 0.0882, 0.1133, 0.0034]], "relaxed_in": "r²SCAN", "starting_structure": "a measured one from the Crystallography Open Database"}, "ground_state": {"method": "r²SCAN", "program": "our DFT code", "energy_above_hull_meV_per_atom": 0, "magnetic_order": "none"}, "notes_on_the_results": {"notes": ["Charges from +2 to 0 were calculated, in a supercell of 48 atoms whose images lie 10.7 Å apart. There, at one mean-value k-point, away from Γ, VASP relaxed six defect structures with PBEsol, and then, with r²SCAN, the best at each charge that the defect held. A relaxation stops, often at its first step in the second functional, once it is predicted to gain under 4 meV more in the first or 8 meV in the second, and that gain is counted. One that runs out of steps may have up to 50 meV left. The size correction (after Kumagai and Oba) uses a static permittivity of 10.3 to 11.8 by axis. Of two sites it is on the one that is lowest at a charge of +2, by 0.42 eV in PBEsol. Its other charges were started only there, and on another site its levels may differ.", "VASP then ran DD-RSH-CAM on three of the defect's structures and on the perfect cell, with the atoms held. Those are the states that were stable in r²SCAN or might become so, and the hybrid hasn't tested any other charge. The valence-band top is the perfect cell's highest level, moved by r²SCAN's step from its k-point to the true top, and the gap of 3.7 eV is DD-RSH-CAM's by our DFT code. DD-RSH-CAM's share of exact exchange falls from 100% at short range to 18% at long range, which is the inverse of the crystal's electronic permittivity, and is half way between at 0.4 Å.", "As the Fermi level rises through the gap, the defect's charge seems to go from +2 to +1, then 0. (+2/+1) lies 1.04 eV above the valence-band top and 2.71 eV below the conduction-band bottom. (+1/0) lies 1.39 eV above the valence-band top and 2.36 eV below the conduction-band bottom. No negative state was found to be stable in the gap.", "Counting from the valence-band top, the study from r²SCAN's energies, in HSE06's gap of 3.2 eV, has (+2/+1) at 0.75 eV; (+1/0) at 1.08 eV. That puts (+2/+1) 2.46 eV and (+1/0) 2.13 eV below HSE06's conduction-band bottom.", "At a charge of +2, its nearest P (at first 2.04 Å away) moves about 0.45 Å outwards. At a charge of +1, with one unpaired electron and 77% of the atoms' spin on one P and two S, its nearest P (at first 2.04 Å away) moves by under 0.05 Å on average. At a charge of 0, its nearest P (at first 2.04 Å away) moves about 0.35 Å inwards.", "No run was made at a negative charge, since the search stops where PBEsol shows no level of the defect's own for more electrons, so such a state isn't ruled out.", "The study in r²SCAN has these doubts, which the hybrid hasn't tested. A separate search, for the crystal's doping limits, found this defect lower, with a formation energy at the valence-band top of 3.94 eV at a charge of −1 and 6.71 eV at −2, though perhaps on another site. So a stable charge or a level may be missing or wrong here.", "The remaining notes are on the crystal's structure and ground state.", "Only estimates put some other structures of this formula higher, so one may still be lower. They rest on stored DFT results in our DFT code's r²SCAN+rVV10, shifted by a fit to the scale of our DFT code's r²SCAN. Only the shift depends on structures that a learned potential relaxed."]}, "run_times": {"this_property": ["Our DFT code, r²SCAN DFPT permittivity and Born charges with their ground state (48 atoms, 16 k-points, further k-points of its own for the field's response): 47 s on 16 vCPUs (AMD EPYC).", "Our DFT code, RPA@r²SCAN dielectric matrix at one q-point with its ground state (48 atoms, 1 k-point, 4,594 empty bands, 100 eV screening cutoff): 8.4 min on 16 vCPUs (Intel Xeon).", "Our DFT code, DD-RSH-CAM single point (48 atoms, 2×2×2 k-mesh): 3.0 min on 32 vCPUs (Intel Xeon).", "Our DFT code, DD-RSH-CAM's screened stand-in single point with band energies (48 atoms, 2×2×2 k-mesh, bands at 2 k-points): 4.5 min on 32 vCPUs (Intel Xeon).", "Our DFT code, r²SCAN single point (48 atoms, 16 k-points): 24 s on 4 vCPUs (Intel Xeon).", "Our DFT code, HSE06 single point with band energies (48 atoms, 2×2×2 k-mesh, bands at 2 k-points): 3.5 min on 32 vCPUs (Intel Xeon).", "Our DFT code, r²SCAN single point with band energies (48 atoms, 16 k-points, bands at 4 k-points): 15 s on 16 vCPUs (Intel Xeon).", "Our DFT code, r²SCAN DFPT Γ-point phonons, permittivity and Born charges with their ground state (48 atoms, 16 k-points, further k-points of its own for the field's response): 2.5 min on 16 vCPUs (AMD EPYC).", "pydefect, finite-size charge corrections, 9 runs: 2 to 3 s each on 4 vCPUs, summing to 22 s.", "Its runs, timed or not, include those on the perfect crystal, and the semilocal search for the defect's structures."]}}